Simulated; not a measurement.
{"formula": "Gd3Ni2", "space_group": "C2/m", "property": "relaxed structure and formation energy", "method": {"name": "r²SCAN", "program": "dft", "known_error": "On alloys and other crystals with few anions or none in our tests, it missed measured formation enthalpies by 0.05 eV per atom and volumes by 1.5% on average. Its competing phases and elements may have used one too. Put on one zero, their energies agreed within 0.13 meV per atom in nine of ten, but about one magnetic run in fifty ended in another state."}, "notes": ["A learned potential took the relaxation's first steps, and DFT finished it. No distortion of lower symmetry was looked for, except any that an order of spins or orbitals brings, so the crystal may be unstable against one.", "The hull is built from a list of measured and predicted phases of these elements, in the same method. Most of those were relaxed by a learned potential and then loosely by DFT, which in a few left the potential's cell as it was.", "In our tests the cohesive energies of 22 transition metals missed by 0.4 eV per atom on average, and a compound carries its elements' errors in proportion.", "The states at the Fermi level are averaged over about 0.1 eV.", "A label such as Gd1 counts that element's sites, in the structure's order.", "The formation energy is relative to ferromagnetic hcp Gd and ferromagnetic fcc Ni.", "r²SCAN can choose the wrong magnetic order in a metal."], "structure": {"cell": {"a": 13.396, "b": 3.721, "c": 9.722, "beta": 107.96}, "sites": [["Gd", "4i", 0.1005, 0, 0.1772], ["Gd", "4i", 0.357, 0, 0.1305], ["Gd", "4i", 0.3682, 0, 0.4992], ["Ni", "4i", 0.0371, 0, 0.6394], ["Ni", "4i", 0.2399, 0, 0.727]], "relaxed_in": "r²SCAN", "before_relaxation": {"source": "a measured one from the Crystallography Open Database", "space_group": "C2/m", "cell": {"a": 13.445, "b": 3.727, "c": 9.646, "beta": 106.44}, "sites": [["Gd", "4i", 0.0971, 0, 0.1728], ["Gd", "4i", 0.356, 0, 0.1295], ["Gd", "4i", 0.368, 0, 0.5018], ["Ni", "4i", 0.0358, 0, 0.6432], ["Ni", "4i", 0.2423, 0, 0.7268]]}}, "values": {"formation_energy_eV_per_atom": -0.257, "energy_above_hull_meV_per_atom": 0, "cohesive_energy_eV_per_atom": 4.53, "band_gap_eV": 0.0, "states_at_fermi_level_per_eV_per_atom": 0.84, "unenhanced_sommerfeld_coefficient_mJ_per_K2_per_mol_of_atoms": 1.97, "density_g_per_cm3": 8.49, "volume_Å3_per_atom": 23.05, "magnetic_order": "ferromagnetic", "kind_of_order_is_decided_in_this_method": true, "net_moment_μB_per_formula_unit": 23.06, "dimensions_of_bonding": 3, "is_polar": false, "nearest_neighbours_Å": {"Ni–Ni": 2.58, "Gd–Ni": 2.77}, "neighbours": {"Gd1": "3 Ni (2 at 2.77 and 1 at 2.93 Å) and 10 Gd at 3.57 to 3.72 Å", "Gd2": "4 Ni (2 at 2.86 and 2 at 2.92 Å) and 10 Gd at 3.54 to 3.72 Å", "Gd3": "7 Ni at 2.82 to 3.20 Å and 8 Gd at 3.53 to 3.72 Å", "Ni1": "2 Ni at 2.58 Å and 7 Gd (2 at 2.82, 4 at 2.92 and 1 at 2.93 Å)", "Ni2": "1 Ni at 2.58 Å and 7 Gd at 2.77 to 3.20 Å"}, "lowest_mixture_of_other_formulas": [{"formula": "GdNi", "space_group": "Cmcm", "share_of_atoms": 0.6, "formation_energy_eV_per_atom": -0.315, "structure_is_from": "the Materials Project"}, {"formula": "Gd3Ni", "space_group": "Cmcm", "share_of_atoms": 0.4, "formation_energy_eV_per_atom": -0.167, "structure_is_from": "our own calculations"}], "energy_above_that_mixture_meV_per_atom": -1}, "measured": ["Measured at an unlisted temperature: a = 13.445 Å, b = 3.727 Å, c = 9.646 Å and β = 106.44° (Provino et al., Journal of Materials Chemistry C, 2016; COD 7234874). The relaxed volume is 0.6% smaller. In the measured cell, the relaxed fractional coordinates put every atom within 0.06 Å of its measured place.", "The measured magnetic order of its Gd atoms is ferromagnetic, at 5 K, by magnetisation, on a polycrystal (Provino et al., Journal of Materials Chemistry C, 2016).", "The measured net moment is 21 μB per formula unit, at 5 K, by magnetisation, on a polycrystal (Provino et al., Journal of Materials Chemistry C, 2016).", "The measured Curie temperature of its Gd atoms is 147 K, by magnetisation, on a polycrystal (Provino et al., Journal of Materials Chemistry C, 2016).", "A real order can be non-collinear, or repeat over a longer distance than any of the few arrangements that are calculated.", "A measured moment includes the orbital part, which a calculation without spin–orbit coupling leaves out.", "Measured: net moment 4.2 μB/atom (at 5 K, by magnetisation, on a polycrystal).", "Measured: volume 23.18 Å³/atom (293 K, diffraction)."], "notes_on_the_results": {"notes": ["Learned potentials relaxed some other structures of this formula and put them higher, and DFT didn't calculate them, so one may still be lower. The nearest are in space groups R-3 and P4/mbm, and are estimated to lie about 25 and 60 meV per atom higher.", "The relaxed crystal is itself among the listed phases, and the Materials Project or the COD lists a sample in its space group."]}, "run_times": {"relaxation_and_ground_state": ["r²SCAN single point (10 atoms, 48 k-points, spin-polarised): 30 s on 4 vCPUs (AMD EPYC).", "r²SCAN single point, 42 runs (spin-polarised): from 15 s (10 atoms, 240 k-points, light settings) to 96 s (20 atoms, 320 k-points) on 16 vCPUs (AMD EPYC), summing to 27 min.", "r²SCAN relaxation, 2 runs (spin-polarised, 6 steps): 40 s (10 atoms, 180 k-points) and 75 s (20 atoms, 90 k-points) on 16 vCPUs (AMD EPYC).", "r²SCAN single point with band energies, 2 runs (10 atoms, 640 k-points, bands at 141 k-points, spin-polarised): 67 to 86 s each on 16 vCPUs (AMD EPYC).", "Together these used 8.5 vCPU-hours."]}}